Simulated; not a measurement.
{"formula": "La3RhAu", "space_group": "Cmcm", "property": "plasma frequency and Fermi velocity", "method": {"name": "r²SCAN", "program": "The DFT code and BoltzTraP2 26.3.1", "known_error": "In our tests on 28 metals, its plasma frequencies missed the measured ones by 13% in the median and were mostly too high, most of all in the magnets Fe and FeSn, at 1.7 and 2.6 times the measured."}, "notes": ["BoltzTraP2 interpolated the bands from 810 irreducible k-points. The sums over the Fermi surface are at 300 K, without spin–orbit coupling. The plasma frequency is Drude's, unscreened. All electrons are taken to have one mean free path λ, which isn't calculated. Correlations that make electrons heavier are left out."], "caution": "The crystal's structure or ground state is in some doubt; see the notes after the results.", "values": {"plasma_frequency_eV": 2.73, "rms_fermi_velocity_1e5_m_per_s": 3.14, "resistivity_times_mean_free_path_1e-16_ohm_m2": 22.2, "lowest_plasma_frequency_eV": 2.57, "highest_plasma_frequency_eV": 2.93, "resistivity_times_mean_free_path_along_best_axis_1e-16_ohm_m2": 20.0, "resistivity_times_mean_free_path_along_worst_axis_1e-16_ohm_m2": 24.1}, "structure": {"cell": {"a": 4.15, "b": 13.545, "c": 10.707}, "sites": [["La", "4c", 0, 0.0798, 0.25], ["La", "8f", 0, 0.3635, 0.0645], ["Rh", "4a", 0, 0, 0], ["Au", "4c", 0, 0.7494, 0.25]], "relaxed_in": "r²SCAN", "starting_structure": "a calculated one from the Alexandria database"}, "ground_state": {"method": "r²SCAN", "program": "dft", "energy_above_hull_meV_per_atom": 25, "magnetic_order": "none"}, "notes_on_the_results": {"notes": ["The plasma frequency is 2.93 eV along c, 2.67 along a and 2.57 along b, with a root mean square of 2.73. On their own k-mesh, these sums have 0.87 states per eV and atom at the Fermi level.", "The resistivity times λ is 20.0 × 10⁻¹⁶ Ω m² along c, 23.0 along a and 24.1 along b, with a harmonic mean of 22.2.", "The remaining notes are on the crystal's structure and ground state.", "Another structure of this formula, one built by analogy with a form of La₃RhPb, in space group Pnma, lies 20 meV per atom below the crystal."]}, "run_times": {"this_property": ["r²SCAN single point with band energies, 7 runs (10 atoms, 180 k-points): from 12 s (bands at 66 k-points) to 47 s (bands at 810 k-points) on 16 vCPUs (AMD EPYC), summing to 2.9 min.", "BoltzTraP2, band interpolation and Boltzmann transport, 4 runs (10 atoms, 8 bands): from 4 s (66 irreducible k-points) to 7 s (810 irreducible k-points) on 4 vCPUs (AMD EPYC), summing to 19 s.", "Together these used 48 vCPU-minutes."]}}